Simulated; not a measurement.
{"formula": "Sc5Co2Zn", "space_group": "I4/mcm", "property": "electric field gradients and quadrupole couplings", "method": {"name": "r²SCAN", "program": "dft", "known_error": "In our tests on 74 crystals, none a known magnet or with a U, 83 quadrupole couplings lay typically 10% from the measured ones, but small ones can be far off, and in four salts with nearly degenerate d orbitals Fe's Mössbauer splittings were mostly 1.6 to 3 times too large."}, "notes": ["The gradients are for atoms at rest. Vzz is the tensor's principal value of largest size. A coupling is the size of eQVzz/h, for the isotope's tabulated quadrupole moment Q (Stone, IAEA, INDC(NDS)-0833, 2021). A site's number counts its element's sites in the structure's order.", "The gradients are those of the magnetic state, whose order, uneven filling of the orbitals or slight distortion can give a site a gradient or an asymmetry that the structure's symmetry forbids. Where it makes a site's atoms differ, the largest is given. An NQR line leaves out the hyperfine field of that order, which would split it.", "The remaining notes are on the crystal's structure and ground state.", "r²SCAN puts the magnetic metals Cr, Fe and Co too low in energy beside many of their compounds, so one that has been made can seem unstable, most of all where that element is among its competing phases."], "caution": "Some of these results are doubtful; see the notes after them.", "structure": {"cell": {"a": 7.087, "c": 11.939}, "sites": [["Sc", "4c", 0, 0, 0], ["Sc", "16l", 0.1597, 0.6597, 0.1386], ["Co", "8h", 0.3648, 0.8648, 0], ["Zn", "4a", 0, 0, 0.25]], "relaxed_in": "r²SCAN", "starting_structure": "a calculated one from the Alexandria database"}, "values": {"sites": {"Sc1": {"Vzz_1e21_V_per_m2": 2.8, "asymmetry": 0.11, "Vzz_axis": "along c (towards a neighbouring Zn)", "isotope": "45Sc", "quadrupole_coupling_size_MHz": 14.9, "highest_NQR_line_MHz": 3.18}, "Sc2": {"Vzz_1e21_V_per_m2": 0.37, "asymmetry": 0.08, "Vzz_axis": "at 74° to its shortest bond (to Co)", "isotope": "45Sc", "quadrupole_coupling_size_MHz": 1.97, "highest_NQR_line_MHz": 0.421}, "Co": {"Vzz_1e21_V_per_m2": -4.06, "asymmetry": 0.26, "isotope": "59Co", "quadrupole_coupling_size_MHz": 41.2, "highest_NQR_line_MHz": 8.78}, "Zn": {"Vzz_1e21_V_per_m2": 1.43, "asymmetry": 0.34, "isotope": "67Zn", "quadrupole_coupling_size_MHz": 4.23, "highest_NQR_line_MHz": 1.24}}}, "ground_state": {"method": "r²SCAN", "program": "dft", "energy_above_hull_meV_per_atom": 74, "magnetic_order": "antiferromagnetic", "kind_of_order_is_decided_in_this_method": false}, "notes_on_the_results": {"notes": ["At Co and Zn, a coarser mesh of k-points may change the gradient by up to a quarter, or by 0.04 × 10²¹ V/m² where it is small.", "The remaining notes are on the crystal's structure and ground state.", "The magnetic order is undecided, since the lowest states are too close to rank with confidence. DFT often gives a metal weak moments that the real one lacks, so this one's may not be real."]}, "run_times": {"this_property": ["r²SCAN single point with electric field gradients, 2 runs (16 atoms, spin-polarised): 1.9 min (300 k-points) and 4.6 min (9×9×9 k-mesh) on 16 vCPUs."]}}